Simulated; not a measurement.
{"material": "amorphous SiO₂/largely crystalline HfO₂ with an oxide layer of 75% Al and 25% Te", "family": "dipole layers between amorphous silica and largely crystalline hafnia", "design": {"dopant": "Al", "codopant": "Te", "share": 25}, "added_cations_1e14_per_cm2": {"Al": 5.44, "Te": 1.81}, "method": "Learned potentials made this structure. NEP89 quenched the two films, and PET-MAD relaxed them, and then, with every mass set to 25 u, melted the middle of the stack at 5000 K, held it at 3200 K for 4.5 ps, cooled it to 1400 K in 9 ps and then to 100 K, and relaxed it. r²SCAN at 500 eV (PAW, Γ point, dipole correction) then relaxed it for up to 12 steps, towards 0.12 eV/Å. Atoms tagged 0 stayed where the potentials put them, and those tagged 2 moved as one body. The undoped stacks' and crystalline oxides' values were calculated beforehand in the DFT code, with the same PAW files. A threshold shift is the vacuum step of a blank, which is the same stack with a layer of HfO₂, less this stack's.", "check_against_measurements": "This method missed its check: for six elements, differences between mean shifts were 0.32 V off, where 0.25 was allowed and predicting no change gives 0.44. That supports a large change's direction, and not its size. The other quantities are unchecked. Measured with Al alone, in other stacks: +40 mV for each 10¹⁴/cm² (Suarez-Segovia et al., IEEE Electron Device Letters), and +0.12 V for 0.56 nm of its oxide (Zheng et al., IEEE Transactions on Electron Devices, 2022). No measured shift was compared for Te.", "limits": "There is no silicon channel, gate metal or fixed charge, and the layer was put at the interface by hand. The potentials have no explicit long-range electrostatics. PET-MAD's energies favour large dipoles more than r²SCAN's do, so it probably exaggerates differences between layers. The slab's free faces can set its gap. The melt's height is fixed by an assumed volume for each oxide, which the added thickness mostly repeats.", "note": "This is one small glass. Its step scatters from glass to glass by 0.6 to 1.2 V, depending on the layer, so only the mean of many is a prediction. A state's shares are as the DFT code divides it among the atoms, and another division would give other shares.", "zero_of_the_shifts": "The blank only adds HfO₂ to HfO₂, which should shift nothing, yet its vacuum step lies 0.26 ± 0.05 V from that of the stack with no layer, for an unknown cause. So the zero of these shifts is unsure by about that much, and those from the blank were mostly more negative than the measured ones. This layer's mean shift is negative from the blank and positive from the stack with no layer, so the calculation doesn't show which way it moves a threshold.", "threshold_shift_of_all_cells_V": {"mean": -0.056, "standard_error": 0.079, "cells": 127, "mean_from_the_stack_with_no_layer": 0.21}, "r2SCAN": {"vacuum_step_hafnia_less_silica_eV": -0.474, "slab_gap_eV": 2.508, "highest_filled_state_shares": {"O": 0.95, "Si": 0.0, "Hf": 0.04, "Te": 0.0, "Al": 0.0}, "lowest_empty_state_shares": {"O": 0.41, "Si": 0.01, "Hf": 0.01, "Te": 0.57, "Al": 0.01}, "threshold_shift_V": -0.501, "largest_force_left_eV_per_angstrom": 0.11, "dopants": {"Al": {"effective_coordination_number": 4.2, "oxygen_bond_angstrom": 1.792, "share_of_its_oxygens_on_Si": 0.33, "share_of_its_oxygens_on_Hf": 0.71}, "Te": {"effective_coordination_number": 2.94, "oxygen_bond_angstrom": 1.886, "share_of_its_oxygens_on_Si": 0.2, "share_of_its_oxygens_on_Hf": 0.4}}, "Si_O_Si_bridges": 43, "oxygens_on_one_Si": 10, "O_O_bonds": 0}, "structure_from_the_learned_potentials": {"cell_angstrom": [10.5, 10.5, 29.0], "elements": "O O O O O O Si O Si Si Si O O O O O Si Si Si O O O O O O Si Si Si O O O Si O O O O Si O O O O Si O O O O Si Si O O Si Si O O Si O O O O O Si Si Si Si O O O Si O O O Si O O Hf O O Hf O Hf O O O Hf O Hf O O O O Hf O Hf Hf Hf Hf O O O O O O Hf O O O Hf O Hf O O O O Hf O O Hf Hf O O O Hf O O Hf O Hf O O O Hf Hf O O O Hf Hf O O O O Hf O O O Te Al O O O O O Te Al O Al O O O O Al O Al O Al", "tags": "101110011011010001010010011000100001011110010000100011110011111001010101211122122221221112212111211211222111121122221212211221122111221221112221111111111111111111111", "positions_angstrom": [[7.654, 2.525, 9.84], [5.072, 6.774, 6.522], [5.769, 6.491, 10.189], [7.916, 4.237, 11.569], [3.086, 8.385, 10.626], [7.881, 7.636, 6.185], [1.552, 8.604, 6.528], [5.593, 9.056, 10.663], [4.591, 5.385, 9.791], [4.148, 9.952, 6.36], [9.063, 9.448, 10.453], [3.381, 5.713, 10.82], [2.979, 3.093, 6.43], [2.245, 1.56, 13.164], [3.766, 5.393, 8.252], [9.77, 1.144, 8.617], [4.413, 2.364, 6.661], [7.44, 9.177, 14.243], [8.202, 1.289, 9.021], [5.441, 4.015, 10.252], [1.189, 4.68, 8.011], [5.832, 3.13, 6.353], [3.932, 9.977, 12.684], [2.469, 7.542, 7.392], [9.342, 5.638, 5.464], [2.3, 6.973, 10.952], [3.516, 0.685, 13.723], [9.357, 4.074, 5.911], [6.7, 7.83, 8.377], [0.802, 9.751, 7.391], [1.159, 6.672, 9.832], [0.252, 5.694, 8.872], [4.373, 0.968, 5.813], [9.897, 6.681, 7.872], [2.63, 5.498, 5.929], [8.098, 8.051, 10.518], [3.447, 0.871, 8.814], [7.136, 2.696, 14.671], [0.056, 9.617, 9.745], [6.428, 2.197, 12.1], [0.014, 2.936, 11.859], [7.42, 2.819, 6.633], [1.883, 1.278, 8.631], [2.391, 8.021, 15.762], [0.444, 3.66, 5.823], [4.423, 2.023, 8.249], [1.805, 4.212, 6.555], [0.62, 0.262, 8.63], [7.456, 8.68, 15.788], [3.784, 10.035, 7.953], [9.432, 7.019, 6.332], [6.34, 7.835, 6.799], [7.001, 0.189, 13.918], [9.921, 4.808, 9.983], [6.534, 7.93, 9.955], [10.434, 8.608, 16.64], [8.34, 2.939, 5.225], [7.462, 1.465, 7.566], [6.506, 8.193, 13.318], [3.762, 0.468, 10.343], [6.757, 3.274, 10.931], [9.609, 4.276, 11.489], [0.742, 2.313, 13.26], [3.541, 6.37, 6.977], [8.438, 3.956, 7.309], [7.917, 10.383, 9.733], [2.795, 9.296, 5.655], [6.4, 1.688, 13.646], [5.598, 9.187, 6.235], [9.349, 9.946, 11.913], [0.24, 7.899, 5.788], [4.095, 9.558, 11.098], [7.678, 3.073, 21.757], [6.284, 1.745, 19.669], [2.609, 6.693, 19.612], [6.074, 6.587, 18.168], [7.677, 10.074, 21.758], [3.839, 1.319, 22.254], [6.778, 3.966, 17.576], [1.174, 6.568, 23.349], [7.721, 1.321, 23.714], [10.206, 6.57, 21.955], [10.205, 3.07, 21.957], [5.007, 4.829, 18.254], [2.468, 4.819, 23.725], [1.174, 3.068, 23.35], [8.985, 8.003, 20.227], [2.85, 10.038, 17.774], [3.184, 6.198, 14.557], [7.721, 4.82, 23.712], [6.428, 3.068, 23.344], [0.382, 0.86, 16.666], [9.091, 4.819, 22.242], [7.605, 3.204, 19.565], [10.206, 1.201, 18.481], [6.549, 8.427, 17.574], [0.028, 1.319, 23.77], [9.419, 4.858, 15.806], [5.019, 5.384, 15.998], [5.282, 1.318, 23.775], [6.237, 4.766, 19.911], [6.604, 8.557, 19.61], [1.174, 10.068, 23.35], [0.027, 4.82, 23.771], [2.428, 6.572, 21.768], [8.516, 7.194, 17.766], [10.067, 8.488, 18.689], [8.804, 4.892, 20.051], [2.807, 2.883, 19.55], [10.204, 10.068, 21.959], [8.799, 2.532, 17.811], [3.429, 1.09, 20.093], [4.952, 10.068, 21.962], [6.428, 6.567, 23.343], [2.469, 1.322, 23.726], [5.281, 8.317, 23.775], [1.497, 9.861, 16.122], [9.091, 1.319, 22.242], [8.848, 1.411, 20.147], [2.426, 3.073, 21.767], [7.679, 6.572, 21.757], [7.539, 6.476, 19.686], [1.003, 2.568, 19.027], [2.469, 8.321, 23.724], [3.841, 8.318, 22.252], [3.388, 8.459, 20.055], [8.089, 3.479, 16.258], [5.281, 4.818, 23.775], [7.72, 8.32, 23.712], [3.433, 6.244, 17.824], [7.192, 0.019, 19.695], [9.18, 7.265, 15.806], [0.027, 8.317, 23.772], [4.952, 3.068, 21.962], [0.865, 7.018, 18.979], [6.428, 10.067, 23.344], [9.092, 8.318, 22.242], [8.632, 10.064, 18.34], [0.972, 3.598, 14.216], [0.79, 10.033, 19.294], [4.953, 6.568, 21.96], [3.839, 4.818, 22.254], [2.426, 10.075, 21.768], [3.509, 4.841, 20.046], [1.781, 7.106, 12.446], [4.293, 4.689, 14.418], [2.584, 10.051, 19.675], [10.244, 1.189, 13.816], [5.546, 5.37, 13.113], [0.34, 6.643, 14.77], [9.031, 8.795, 14.109], [1.154, 9.338, 14.072], [7.199, 6.409, 12.896], [1.719, 7.572, 14.133], [4.798, 1.68, 13.931], [3.721, 6.994, 16.247], [4.834, 8.356, 16.448], [7.732, 6.195, 14.639], [3.382, 0.133, 15.29], [9.785, 5.286, 12.731], [10.171, 9.996, 13.402], [5.807, 10.332, 17.722], [10.456, 4.995, 14.334], [3.875, 3.221, 17.947], [4.322, 10.045, 16.831]]}, "structure_after_r2SCAN": {"cell_angstrom": [10.5, 10.5, 29.0], "elements": "O O O O O O Si O Si Si Si O O O O O Si Si Si O O O O O O Si Si Si O O O Si O O O O Si O O O O Si O O O O Si Si O O Si Si O O Si O O O O O Si Si Si Si O O O Si O O O Si O O Hf O O Hf O Hf O O O Hf O Hf O O O O Hf O Hf Hf Hf Hf O O O O O O Hf O O O Hf O Hf O O O O Hf O O Hf Hf O O O Hf O O Hf O Hf O O O Hf Hf O O O Hf Hf O O O O Hf O O O Te Al O O O O O Te Al O Al O O O O Al O Al O Al", "tags": "101110011011010001010010011000100001011110010000100011110011111001010101211122122221221112212111211211222111121122221212211221122111221221112221111111111111111111111", "positions_angstrom": [[7.588, 2.476, 9.859], [5.072, 6.774, 6.522], [5.682, 6.559, 10.204], [7.792, 4.298, 11.462], [3.055, 8.416, 10.591], [7.881, 7.636, 6.185], [1.552, 8.604, 6.528], [5.545, 9.114, 10.656], [4.526, 5.436, 9.8], [4.148, 9.952, 6.36], [9.012, 9.461, 10.405], [3.308, 5.766, 10.825], [2.979, 3.093, 6.43], [2.028, 1.615, 13.086], [3.766, 5.393, 8.252], [9.77, 1.144, 8.617], [4.413, 2.364, 6.661], [7.157, 9.246, 14.136], [8.202, 1.289, 9.021], [5.366, 4.058, 10.186], [1.189, 4.68, 8.011], [5.832, 3.13, 6.353], [3.759, 10.015, 12.671], [2.469, 7.542, 7.392], [9.342, 5.638, 5.464], [2.229, 7.036, 10.928], [3.284, 0.744, 13.671], [9.357, 4.074, 5.911], [6.7, 7.83, 8.377], [0.802, 9.751, 7.391], [1.144, 6.708, 9.773], [0.252, 5.694, 8.872], [4.373, 0.968, 5.813], [9.897, 6.681, 7.872], [2.63, 5.498, 5.929], [8.044, 8.074, 10.54], [3.447, 0.871, 8.814], [6.868, 2.787, 14.609], [0.027, 9.596, 9.721], [6.236, 2.282, 12.048], [-0.13, 3.002, 11.815], [7.42, 2.819, 6.633], [1.883, 1.278, 8.631], [2.051, 8.119, 15.692], [0.444, 3.66, 5.823], [4.423, 2.023, 8.249], [1.805, 4.212, 6.555], [0.62, 0.262, 8.63], [7.168, 8.771, 15.678], [3.784, 10.035, 7.953], [9.432, 7.019, 6.332], [6.34, 7.835, 6.799], [6.751, 0.261, 13.795], [9.872, 4.858, 9.966], [6.488, 7.978, 9.953], [10.085, 8.697, 16.564], [8.34, 2.939, 5.225], [7.462, 1.465, 7.566], [6.217, 8.227, 13.243], [3.74, 0.503, 10.346], [6.658, 3.301, 10.871], [9.475, 4.343, 11.46], [0.548, 2.393, 13.231], [3.541, 6.37, 6.977], [8.438, 3.956, 7.309], [7.878, 10.334, 9.599], [2.795, 9.296, 5.655], [6.157, 1.77, 13.583], [5.598, 9.187, 6.235], [9.235, 10.136, 11.8], [0.24, 7.899, 5.788], [4.037, 9.591, 11.104], [7.159, 3.172, 21.65], [5.804, 1.828, 19.561], [2.151, 6.787, 19.512], [5.689, 6.658, 18.017], [7.158, 10.173, 21.651], [3.32, 1.418, 22.147], [6.342, 4.077, 17.485], [0.655, 6.667, 23.242], [7.202, 1.42, 23.608], [9.687, 6.669, 21.849], [9.686, 3.169, 21.851], [4.552, 4.923, 18.167], [1.949, 4.918, 23.619], [0.655, 3.167, 23.243], [8.522, 8.092, 20.119], [2.476, 10.112, 17.689], [2.86, 6.315, 14.443], [7.202, 4.919, 23.606], [5.909, 3.166, 23.237], [-0.012, 0.932, 16.576], [8.572, 4.918, 22.135], [7.122, 3.284, 19.463], [9.744, 1.287, 18.359], [6.206, 8.499, 17.445], [-0.491, 1.417, 23.663], [9.167, 4.954, 15.773], [4.593, 5.436, 15.908], [4.763, 1.416, 23.668], [5.752, 4.856, 19.817], [6.156, 8.624, 19.481], [0.655, 10.166, 23.243], [-0.492, 4.918, 23.665], [1.909, 6.671, 21.661], [8.135, 7.262, 17.651], [9.634, 8.569, 18.611], [8.325, 4.972, 19.94], [2.305, 2.995, 19.444], [9.685, 10.167, 21.852], [8.348, 2.618, 17.676], [2.924, 1.202, 19.981], [4.433, 10.167, 21.856], [5.909, 6.666, 23.236], [1.95, 1.421, 23.62], [4.762, 8.416, 23.668], [1.141, 9.954, 16.063], [8.572, 1.418, 22.135], [8.362, 1.496, 20.019], [1.907, 3.172, 21.66], [7.16, 6.671, 21.65], [7.077, 6.56, 19.588], [0.503, 2.682, 18.912], [1.95, 8.42, 23.617], [3.322, 8.417, 22.146], [2.897, 8.561, 19.959], [7.704, 3.671, 16.192], [4.762, 4.917, 23.668], [7.201, 8.419, 23.605], [3.037, 6.377, 17.738], [6.723, 0.1, 19.571], [8.881, 7.329, 15.73], [-0.492, 8.416, 23.665], [4.433, 3.167, 21.856], [0.407, 7.071, 18.878], [5.909, 10.166, 23.237], [8.573, 8.417, 22.135], [8.192, 10.12, 18.224], [0.8, 3.684, 14.184], [0.346, 10.129, 19.177], [4.434, 6.666, 21.854], [3.32, 4.917, 22.147], [1.907, 10.173, 21.661], [3.013, 4.936, 19.944], [1.593, 7.222, 12.364], [3.897, 4.778, 14.317], [2.119, 10.152, 19.59], [10.01, 1.31, 13.791], [5.232, 5.442, 13.084], [0.046, 6.744, 14.677], [8.737, 8.865, 13.952], [0.859, 9.437, 13.994], [6.883, 6.437, 12.902], [1.423, 7.681, 14.051], [4.558, 1.751, 13.856], [3.376, 7.092, 16.161], [4.498, 8.45, 16.318], [7.371, 6.221, 14.65], [3.081, 0.229, 15.227], [9.595, 5.327, 12.72], [9.893, 10.126, 13.359], [5.446, 10.408, 17.633], [10.238, 5.057, 14.335], [3.396, 3.334, 17.852], [3.962, 10.119, 16.758]]}, "run_times": ["melt and quench of 2 cells with the learned potential PET-MAD, 64 runs (165 atoms): 1,908 to 4,987 s each on 4 vCPUs (AMD EPYC, Intel Xeon).", "r²SCAN relaxation, 128 runs (165 atoms): 108 to 736 s each on 16 vCPUs (AMD EPYC, Intel Xeon).", "HSE06 single point, 4 runs (165 atoms): 373 to 729 s each on 16 vCPUs (AMD EPYC, Intel Xeon)."]}